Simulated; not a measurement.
{"formula": "VNi6Zn", "space_group": "P4/mmm", "property": "magnetic ordering temperature, exchange couplings and magnons", "method": {"name": "r²SCAN linear response, with a classical Monte Carlo", "program": "The DFT code and UppASD 6.0.2"}, "notes": ["The spins are turned slightly, with all the electrons free to relax, and the energy is mapped on E = −Σ J e·e over pairs of unit vectors, so a positive J favours parallel spins.", "The Curie–Weiss temperature is much rougher than an ordering temperature, and can have the wrong sign where couplings compete.", "A coupling's neighbours are the number of such pairs that an atom of its first site has, on average.", "An element's sites are numbered as they come in the structure."], "caution": "Some of these results are doubtful; see the notes after them.", "values": {"curie_temperature_K": 64, "mean_field_temperature_K": 70, "curie_weiss_temperature_K": 70, "model_keeps_the_order": true, "magnon_bandwidth_meV": 80, "spin_wave_stiffness_meV_Å2": 610, "exchange_stiffness_pJ_per_m": 1.6, "mean_spins_with_what_they_induce_μB": {"Ni2": 0.57}, "chief_couplings": [{"pair": "Ni2–Ni2", "distance_Å": 3.53, "neighbours": 4, "J_meV": 1.56}, {"pair": "Ni2–Ni2", "distance_Å": 4.99, "neighbours": 4, "J_meV": 0.17}, {"pair": "Ni2–Ni2", "distance_Å": 6.98, "neighbours": 2, "J_meV": 0.49}, {"pair": "Ni2–Ni2", "distance_Å": 7.06, "neighbours": 4, "J_meV": 0.34}, {"pair": "Ni2–Ni2", "distance_Å": 7.82, "neighbours": 8, "J_meV": 0.36}, {"pair": "Ni2–Ni2", "distance_Å": 9.93, "neighbours": 8, "J_meV": 0.27}]}, "structure": {"cell": {"a": 3.532, "c": 6.979}, "sites": [["V", "1a", 0, 0, 0], ["Ni", "1c", 0.5, 0.5, 0], ["Ni", "1d", 0.5, 0.5, 0.5], ["Ni", "4i", 0, 0.5, 0.2448], ["Zn", "1b", 0, 0, 0.5]], "relaxed_in": "r²SCAN", "starting_structure": "a calculated one from the Alexandria database"}, "ground_state": {"method": "r²SCAN", "program": "dft", "energy_above_hull_meV_per_atom": 0, "magnetic_order": "ferrimagnetic", "kind_of_order_is_decided_in_this_method": false}, "notes_on_the_results": {"notes": ["In this calculation it is a metal. The moments on V (0.24 μB) and Ni3 (0.12 μB) count as induced, and not as spins. Induced moments are by Hirshfeld's partitioning.", "All of one atom's couplings add up to: Ni2 +18.1 meV. The model fades them out between 12 and 24 Å, and each sum is of the faded ones, though the chief couplings are given whole.", "In the model this order is stable against every small turn, so no spiral, canting or other order lies lower.", "Moments this small change their size as they turn, which the model leaves out, so the temperatures may be wrong by a factor of two or more.", "The magnons are from linear spin-wave theory without anisotropy. The higher magnons would be broadened by the electrons' spin flips. The model holds these small moments at a fixed size, so its magnons may be far off.", "The response is on a k-mesh of 1,000 points, with a smearing of 0.1 eV.", "A metal's distant couplings converge slowly. In our test on 142 metals of up to 16 atoms, by the force theorem, a k-mesh 1.5 times as fine, with the couplings faded out by 36 Å, changed the mean-field temperature by a median 1%. It changed those stiffnesses and magnon speeds that we would give as values by a median 3%, and one in ten by over 14%, and it reversed the order's stability against small turns in 9 of the metals.", "The remaining notes are on the crystal's structure and ground state.", "The magnetic order is undecided, since the lowest states are too close to rank with confidence. DFT often gives a metal weak moments that the real one lacks, so this one's may not be real."]}, "run_times": {"this_property": ["r²SCAN single point (8 atoms, 192 k-points, spin-polarised, light settings): 9 s on 4 vCPUs (AMD EPYC).", "r²SCAN single point with exchange couplings (8 atoms, 1,000 k-points, spin-polarised): 5.6 min on 8 vCPUs (Intel Xeon).", "UppASD, classical Heisenberg Monte Carlo temperature scan with the model's ground state and spin waves (1 spin and 343 couplings per cell, supercells of some thousands of spins): 4.9 min on 2 vCPUs (AMD EPYC).", "Together these used 55 vCPU-minutes."]}}